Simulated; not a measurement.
{"formula": "InPO4", "space_group": "Pnma", "property": "effective masses", "method": {"name": "r²SCAN without spin–orbit coupling or phonons, as the bare bands' conductivity masses, averaged over each edge's carriers at 300 K", "program": "The DFT code and BoltzTraP2 26.3.1", "known_error": "In our tests against HSE06 with spin–orbit coupling, r²SCAN's mean masses were 8% off for the electrons of 12 semiconductors and 13% off for the holes of nine, which were mostly too light."}, "notes": ["A carrier's mass is the harmonic mean over directions.", "The distance to the next band is the least at one k-point, among the states within 0.1 eV of the edge.", "Coordinates of k are in the reciprocal axes of the conventional cell.", "The remaining notes are on the crystal's structure and ground state.", "A real form can lie above another if it is made at high pressure or temperature. DFT can also misrank two forms, as r²SCAN puts rutile above anatase, and hcp Co above bcc.", "The gap in r²SCAN is typically 20 to 30% too narrow, by our tests."], "structure": {"cell": {"a": 8.926, "b": 6.923, "c": 4.829}, "sites": [["In", "4a", 0, 0, 0], ["P", "4c", 0.1774, 0.25, 0.4822], ["O", "4c", 0.1219, 0.25, 0.7877], ["O", "4c", 0.3527, 0.25, 0.4611], ["O", "8d", 0.1256, 0.0639, 0.3459]], "relaxed_in": "r²SCAN", "starting_structure": "a calculated one from the Materials Project"}, "values": {"electron_mass_mₑ": 0.42, "electron_masses_by_direction_mₑ": {"along b": 0.41, "along a": 0.42, "along c": 0.43}, "electron_density_of_states_mass_mₑ": 0.41, "effective_density_of_conduction_states_at_300_K_per_cm3": 6.7e+18, "conduction_bottom_at": "Γ", "distance_to_the_next_conduction_band_eV": 1.69, "hole_mass_mₑ": 2.2, "hole_masses_by_direction_mₑ": {"along c": 1.2, "along b": 2.9, "along a": 6.6}, "hole_density_of_states_mass_mₑ": 6.9, "effective_density_of_valence_states_at_300_K_per_cm3": 4.5e+20, "valence_top_at": "near k = (0, 0, 0.46)", "distance_to_the_next_valence_band_eV": 0.0}, "ground_state": {"method": "r²SCAN", "program": "dft", "energy_above_hull_meV_per_atom": 6, "magnetic_order": "none"}, "notes_on_the_results": {"notes": ["The valence band comes within 0.02 eV of its top at the zone-boundary point k = (0.5, 0, 0.5) too.", "The remaining notes are on the crystal's structure and ground state.", "The crystal lies 6 meV per atom above another structure of this formula, a measured one (COD 2310636) in space group Cmcm."]}, "run_times": {"this_property": ["r²SCAN single point with band energies, 6 runs (24 atoms, 36 k-points): from 6 s (bands at 45 k-points) to 21 s (bands at 320 k-points) on 16 vCPUs (AMD EPYC), summing to 76 s.", "r²SCAN single point with band energies (24 atoms, 36 k-points, bands at 1 k-point): 8 s on 4 vCPUs (AMD EPYC).", "BoltzTraP2, band interpolation and Boltzmann transport (24 atoms, 7 bands, 552 irreducible k-points): 19 s on 4 vCPUs (AMD EPYC).", "Together these used 22 vCPU-minutes."]}}